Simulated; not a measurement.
{"formula": "YHg2", "space_group": "P6/mmm", "property": "plasma frequency and Fermi velocity", "method": {"name": "r²SCAN", "program": "The DFT code and BoltzTraP2 26.3.1", "known_error": "In our tests on 28 metals, its plasma frequencies missed the measured ones by 13% in the median and were mostly too high, most of all in the magnets Fe and FeSn, at 1.7 and 2.6 times the measured."}, "notes": ["BoltzTraP2 interpolated the bands from 240 irreducible k-points. The sums over the Fermi surface are at 300 K, without spin–orbit coupling. The plasma frequency is Drude's, unscreened. All electrons are taken to have one mean free path λ, which isn't calculated. Correlations that make electrons heavier are left out.", "These are the figures of the magnetic order that is given, and can change much with that order."], "caution": "The crystal's structure or ground state is in some doubt; see the notes after the results.", "structure": {"cell": {"a": 4.867, "c": 3.487}, "sites": [["Y", "1a", 0, 0, 0], ["Hg", "2d", "1/3", "2/3", 0.5]], "relaxed_in": "r²SCAN", "starting_structure": "a measured one from the Crystallography Open Database"}, "values": {"plasma_frequency_eV": 5.27, "rms_fermi_velocity_1e5_m_per_s": 6.95, "resistivity_times_mean_free_path_1e-16_ohm_m2": 13.3, "lowest_plasma_frequency_eV": 4.55, "highest_plasma_frequency_eV": 6.49, "resistivity_times_mean_free_path_along_best_axis_1e-16_ohm_m2": 8.68, "resistivity_times_mean_free_path_along_worst_axis_1e-16_ohm_m2": 18.1, "spin_polarisation_of_current_percent": 13}, "ground_state": {"method": "r²SCAN", "program": "dft", "energy_above_hull_meV_per_atom": 8, "magnetic_order": "ferromagnetic"}, "notes_on_the_results": {"notes": ["The plasma frequency is 4.55 eV in the ab plane and 6.49 along c, with a root mean square of 5.27.", "The resistivity times λ is 18.1 × 10⁻¹⁶ Ω m² in the ab plane and 8.68 along c, with a harmonic mean of 13.3.", "The mean plasma frequency is 3.97 eV for the majority spin and 3.47 eV for the minority spin, which add in squares. In these sums the two spins have 0.35 and 0.18 states per eV and atom, with root-mean-square velocities of 6.45 and 7.81 × 10⁵ m/s. With one relaxation time, the current's spin polarisation is 13%, in favour of the majority spin.", "The remaining notes are on the crystal's structure and ground state.", "Learned potentials relaxed some other structures of this formula and put them higher, and DFT didn't calculate them, so one may still be lower.", "DFT often gives a metal weak moments that the real one lacks, so this one's may not be real."]}, "run_times": {"this_property": ["r²SCAN single point with band energies, 2 runs (3 atoms, 3,724 k-points, spin-polarised): 23 s (bands at 240 k-points) and 24 s (bands at 98 k-points) on 4 vCPUs (AMD EPYC).", "r²SCAN single point with band energies (3 atoms, 3,724 k-points, bands at 320 k-points, spin-polarised): 9 s on 16 vCPUs (AMD EPYC).", "BoltzTraP2, band interpolation and Boltzmann transport, 2 runs (3 atoms, 8 bands): 11 s (240 irreducible k-points) and 14 s (98 irreducible k-points) on 4 vCPUs (AMD EPYC).", "Together these used 7.2 vCPU-minutes."]}}